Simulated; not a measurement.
{"formula": "MgB2O4", "space_group": "C2/c", "property": "lattice thermal conductivity", "of": {"temperature_K": 600}, "method": {"name": "the phonons' Boltzmann equation with three-phonon, four-phonon and isotope scattering, and wave-like tunnelling between branches, on forces from r²SCAN", "program": "The DFT code, phono3py 4.13 and FourPhonon 1.3, with our own scripts for the force constants", "known_error": "In our test of r²SCAN near 300 K on 44 crystals that are bonded in three dimensions, it lay typically 13% above single crystals' measured values and 50% above polycrystals', and one in ten was off by a factor of 2."}, "notes": ["The conductivity is a mean over directions, for the perfect lattice as it is at 0 K, whether or not that survives to this temperature.", "The force constants were fitted to the forces in 100 randomly displaced supercells, with Born charges found by perturbation theory with r²SCAN.", "The strongest bonds set the cubic forces' share, which says little of a loosely held atom.", "The carriers' medians are weighted by the heat that each mode carries, and that of the free path needn't be the product of the other two. These medians follow whichever modes still carry the heat, so more scattering can raise them.", "The carriers' speed along a direction is only its part that way, and the figures that name no direction are of the mean.", "Branches are counted from the lowest at each wavevector.", "The phonons' mesh has 630 wavevectors, and a listed mode's share of the heat is that of all its equivalent wavevectors together. The modes nearest Γ also stand for the longer waves that the mesh misses, so their shares, and those of the lowest frequencies, depend on the mesh.", "Tunnelling between branches is in the conductivity, and is left out of the shares of the heat and of the medians.", "The crystal is taken as perfectly ordered, and any mixing of its elements on one kind of site, as in a solid solution, would usually lower the conductivity, and greatly if their masses differ widely.", "An element's sites are numbered in the order in which the structure lists them.", "Wavevectors q are in the reciprocal axes of the conventional cell.", "The remaining notes are on the crystal's structure and ground state.", "The gap in r²SCAN is typically 20 to 30% too narrow, by our tests."], "values": {"conductivity_W_per_m_K": 10, "conductivity_by_axis_W_per_m_K": {"a": 7.6, "b": 9.9, "c": 15}, "principal_conductivities_W_per_m_K": [6.2, 9.9, 15], "isotopically_pure_conductivity_W_per_m_K": 11, "conductivity_in_100_nm_grains_W_per_m_K": 8.7, "conductivity_by_axis_within_one_100_nm_grain_W_per_m_K": {"a": 6.1, "b": 8.5, "c": 12}, "frequency_below_which_heat_is_carried_in_100_nm_grains_cm-1": {"50%": 192, "90%": 668}, "percent_of_heat_by_the_lowest_three_branches_in_100_nm_grains": 56, "lattice_thermal_diffusivity_mm2_per_s": 2.4, "isochoric_heat_capacity_MJ_per_m3_K": 4.31, "heat_carriers": {"median_free_path_nm": 10, "median_speed_km_per_s": 5.2, "median_lifetime_ps": 1.8, "percent_of_heat_capacity_that_carries_half_the_heat": 1.6}, "heat_carriers_along_the_best_direction": {"median_speed_km_per_s": 4.3, "median_lifetime_ps": 1.7, "percent_of_heat_capacity_that_carries_half_the_heat": 1.0}, "heat_carriers_along_the_worst_direction": {"median_speed_km_per_s": 3.4, "median_lifetime_ps": 2.4, "percent_of_heat_capacity_that_carries_half_the_heat": 0.52}, "frequency_below_which_heat_is_carried_cm-1": {"50%": 161, "90%": 603}, "percent_of_heat_by_frequency_cm-1": {"0 to 100": 26, "100 to 200": 34, "200 to 300": 12, "300 to 400": 10, "400 to 500": 6, "500 to 600": 3, "600 to 700": 4, "700 to 800": 3, "over 800": 4}, "percent_of_heat_by_branch": {"1": 15, "2": 27, "3": 22, "4": 2, "5": 2, "6": 2, "7 to 42": 30}, "modes_that_carry_the_most_heat": [{"branch": 3, "at": "q = (0, 0, 1/9)", "equivalent_wavevectors": 2, "frequency_cm-1": 100, "speed_km_per_s": 11, "lifetime_ps": 10, "percent_of_heat": 3.1}, {"branch": 2, "at": "q = (0, 1/7, 0)", "equivalent_wavevectors": 2, "frequency_cm-1": 62, "speed_km_per_s": 7.2, "lifetime_ps": 19, "percent_of_heat": 2.5}, {"branch": 2, "at": "q = (1/5, 0, −1/9)", "equivalent_wavevectors": 2, "frequency_cm-1": 64, "speed_km_per_s": 6.9, "lifetime_ps": 21, "percent_of_heat": 2.3}, {"branch": 3, "at": "q = (1/5, 1/7, −1/9)", "equivalent_wavevectors": 4, "frequency_cm-1": 140, "speed_km_per_s": 11, "lifetime_ps": 4.6, "percent_of_heat": 2.1}, {"branch": 1, "at": "q = (1/5, 1/7, 0)", "equivalent_wavevectors": 4, "frequency_cm-1": 63, "speed_km_per_s": 5.5, "lifetime_ps": 16, "percent_of_heat": 2.0}, {"branch": 3, "at": "q = (0, 1/7, 1/9)", "equivalent_wavevectors": 4, "frequency_cm-1": 135, "speed_km_per_s": 11, "lifetime_ps": 3.8, "percent_of_heat": 1.9}, {"branch": 3, "at": "q = (1/5, 0, 0)", "equivalent_wavevectors": 2, "frequency_cm-1": 71, "speed_km_per_s": 9.4, "lifetime_ps": 10, "percent_of_heat": 1.9}, {"branch": 3, "at": "q = (1/5, 0, −1/9)", "equivalent_wavevectors": 2, "frequency_cm-1": 105, "speed_km_per_s": 11, "lifetime_ps": 5.7, "percent_of_heat": 1.6}], "heat_capacity_weighted_anharmonic_linewidth_percent_of_frequency": 2.2, "cubic_forces_at_classical_thermal_displacements_percent_of_harmonic": 15, "four_phonon_percent_of_heat_carrying_phonons_scattering": 12, "tunnelling_percent_of_conductivity": 10}, "structure": {"cell": {"a": 9.274, "b": 5.597, "c": 4.439, "beta": 108.08}, "sites": [["Mg", "4e", 0, 0.1691, 0.25], ["B", "8f", 0.188, 0.392, 0.879], ["O", "8f", 0.1394, 0.4131, 0.538], ["O", "8f", 0.143, 0.151, 0.9774]], "relaxed_in": "r²SCAN", "starting_structure": "a calculated one from the Open Quantum Materials Database"}, "ground_state": {"method": "r²SCAN", "program": "dft", "energy_above_hull_meV_per_atom": 34, "magnetic_order": "none"}, "notes_on_the_results": {"notes": ["The direction of the lowest principal value lies 4° from the normal to b and c.", "The conductivity would be 13% higher without four-phonon scattering, and 1% lower in the relaxation-time approximation.", "Our own correction for the longest sound waves, which phono3py's mesh samples poorly, gives 11% of the conductivity.", "The grains' walls are taken to scatter every phonon. The conductivity in grains includes 1.1 W/(m K) of tunnelling, which was calculated again with the walls' scattering added to the modes' widths. The values by axis within one grain include tunnelling.", "Tunnelling isn't calculated again for the mean values without four-phonon scattering and with one isotope of each element, but is held at 1.1 W/(m K).", "By the fitted force constants, the lowest optical mode at Γ is 232 cm⁻¹, with 85% of its kinetic energy on Mg and 11% on O; and the lowest mode of the waves that double the cell, at the zone-boundary point q = (1, 0, 0), is 96 cm⁻¹, with 61% of its kinetic energy on O (33% on O2 and 28% on O1), 20% on B and 19% on Mg. A mode can be low because its atoms are heavy, so these shares needn't show which atom is held most loosely.", "A separate calculation of its harmonic spectrum, by frozen waves, found no imaginary mode at its own wavevectors."]}, "run_times": {"this_property": ["Drawing of randomly displaced supercells: 2 s on 4 vCPUs (AMD EPYC).", "r²SCAN single point, 48 runs: from 8 s (42 atoms, 2×2×2 k-mesh) to 17 s (56 atoms, 9 k-points) on 4 vCPUs (AMD EPYC), summing to 11 min.", "r²SCAN single point, 56 runs: from 5 s (70 atoms, 9 k-points) to 19 s (70 atoms, 2×2×2 k-mesh) on 16 vCPUs, summing to 7.3 min.", "r²SCAN DFPT permittivity and Born charges with their ground state (14 atoms, 80 k-points, further k-points of its own for the field's response): 8 s on 4 vCPUs (Intel Xeon 6975P-C).", "phono3py and FourPhonon, phonon Boltzmann transport with three-phonon scattering and randomly sampled four-phonon processes, after a fit of force constants to given forces (14 atoms, 630 three-phonon q-points): 7.3 min on 16 vCPUs (AMD EPYC).", "Together these used 4.6 vCPU-hours."]}}